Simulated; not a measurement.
{"formula": "BaCu3Te3", "space_group": "P6_3/m", "property": "plasma frequency and Fermi velocity", "method": {"name": "r²SCAN+rVV10", "program": "The DFT code and BoltzTraP2 26.3.1", "known_error": "In our tests on 28 metals, its plasma frequencies missed the measured ones by 13% in the median and were mostly too high, most of all in the magnets Fe and FeSn, at 1.7 and 2.6 times the measured."}, "notes": ["BoltzTraP2 interpolated the bands from 435 irreducible k-points. The sums over the Fermi surface are at 300 K, without spin–orbit coupling. The plasma frequency is Drude's, unscreened. All electrons are taken to have one mean free path λ, which isn't calculated. Correlations that make electrons heavier are left out."], "values": {"plasma_frequency_eV": 1.94, "rms_fermi_velocity_1e5_m_per_s": 2.77, "resistivity_times_mean_free_path_1e-16_ohm_m2": 39.0, "lowest_plasma_frequency_eV": 1.55, "highest_plasma_frequency_eV": 2.55, "resistivity_times_mean_free_path_along_best_axis_1e-16_ohm_m2": 23.0, "resistivity_times_mean_free_path_along_worst_axis_1e-16_ohm_m2": 59.8}, "structure": {"cell": {"a": 9.962, "c": 4.497}, "sites": [["Ba", "2c", "1/3", "2/3", 0.25], ["Cu", "6h", 0.4191, 0.0558, 0.25], ["Te", "6h", 0.3834, 0.2986, 0.25]], "relaxed_in": "r²SCAN+rVV10", "starting_structure": "a calculated one from the Alexandria database"}, "ground_state": {"method": "r²SCAN+rVV10", "program": "dft", "energy_above_hull_meV_per_atom": 72, "magnetic_order": "none"}, "notes_on_the_results": {"notes": ["The plasma frequency is 1.55 eV in the ab plane and 2.55 along c, with a root mean square of 1.94. On their own k-mesh, these sums have 0.52 states per eV and atom at the Fermi level.", "The resistivity times λ is 59.8 × 10⁻¹⁶ Ω m² in the ab plane and 23.0 along c, with a harmonic mean of 39.0."]}, "run_times": {"this_property": ["r²SCAN+rVV10 single point with band energies, 7 runs (14 atoms, 144 k-points): from 13 s (bands at 30 k-points) to 78 s (bands at 435 k-points) on 16 vCPUs, summing to 4.6 min.", "BoltzTraP2, band interpolation and Boltzmann transport, 4 runs (14 atoms, 7 bands): from 2 s (30 irreducible k-points) to 3 s (435 irreducible k-points) on 4 vCPUs (Intel Xeon), summing to 10 s.", "Together these used 74 vCPU-minutes."]}}